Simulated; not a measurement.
{"formula": "K2SiO3", "space_group": "Cmce", "property": "band gap", "method": {"name": "HSE06, without phonons or spin–orbit coupling, but for the values that name the coupling", "program": "dft"}, "values": {"band_gap_eV": 6.08, "gap_type": "direct", "valence_top_at": "Γ", "conduction_bottom_at": "Γ", "least_direct_gap_eV": 6.08, "band_gap_with_spin_orbit_eV": 6.08}, "structure": {"cell": {"a": 5.34, "b": 11.352, "c": 12.41}, "sites": [["K", "8f", 0, 0.0553, 0.1351], ["K", "8f", 0, 0.1311, 0.5709], ["Si", "8f", 0, 0.2404, 0.3277], ["O", "8e", 0.25, 0.2719, 0.25], ["O", "8f", 0, 0.1023, 0.3549], ["O", "8f", 0, 0.1705, 0.9276]], "relaxed_in": "r²SCAN", "starting_structure": "a guess, made by putting other elements into another crystal's structure, and relaxing or resizing it with learned potentials"}, "ground_state": {"method": "r²SCAN", "program": "dft", "energy_above_hull_meV_per_atom": 0, "band_gap_eV": 5.03, "magnetic_order": "none"}, "notes_on_the_results": {"notes": ["Spin–orbit coupling doesn't change the gap in r²SCAN on this structure, and so is taken not to change HSE06's."], "on_the_method": {"known_error": "In our tests on 19 crystals other than halides to which it gave over 6 eV, HSE06 missed the measured gap, mostly an edge of absorption, by 0.65 eV on average, and was usually too narrow."}}, "run_times": {"this_property": ["HSE06 single point with band energies (24 atoms, 24 k-points, bands at 3 k-points): 21 s on 16 vCPUs (Intel Xeon).", "r²SCAN+SOC single point with band energies (24 atoms, 24 k-points, with a search for the band edges over many further k-points): 26 s on 16 vCPUs (Intel Xeon).", "Together these used 13 vCPU-minutes.", "Of these, the runs added for a study of the band edges with spin–orbit coupling (methods run: r²SCAN+SOC) used 6.9 vCPU-minutes.", "A calculation may also rest on runs that weren't added for it."]}}